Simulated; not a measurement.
{"formula": "LaI3", "space_group": "Cmcm", "property": "Seebeck coefficient against doping and temperature", "of": {"carriers": "holes"}, "method": {"name": "Boltzmann equation at a constant relaxation time, on HSE06's bands with spin–orbit coupling, as our own script fitted them to its levels and r²SCAN's", "program": "The DFT code and BoltzTraP2 26.3.1", "known_error": "In our only tests with gaps over 1 eV in r²SCAN, on three oxides and TiCoSb, whose gaps reach 2.2 eV, it fell short of all 14 measured coefficients, typically by a third. Our checks add no k-points between the lines that a note describes, so a value can occasionally be off by several times what they show, above all where many bands cross near an edge, as in a supercell."}, "notes": ["Each mass is that of one parabolic band with as many holes and the same conductivity or Seebeck coefficient.", "The values without an axis are for grains of all orientations side by side.", "While one sign of carrier conducts, the coefficient depends on how the relaxation time changes with energy, and not on its length. The second set of values has scattering in proportion to the density of states, which in doped crystals missed measurements by more, nearly always falling short, and sometimes had the wrong sign.", "The highest power factor is sought among the dopings of 10¹⁷ to 10²¹ per cm³ that give the coefficient the carriers' own sign, and leave the Fermi level within 0.5 eV of the gap.", "Doping only moves the Fermi level in the static crystal's bands, which is crude at 10²¹ per cm³. Phonon drag and polarons are left out, and whether the crystal can be so doped or so heated isn't calculated.", "The remaining notes are on the crystal's structure and ground state.", "The gap of a halide in r²SCAN+rVV10 is typically 25 to 35% too narrow, by our tests.", "With spin–orbit coupling a gap in r²SCAN+rVV10 is usually too narrow, so it needn't be nearer the real one than the gap without."], "values": {"net_doping_per_cm3": [1e+18, 1e+19, 1e+20, 1e+21], "seebeck_coefficient_microvolt_per_K": {"300 K": [447, 256, 98, 29], "600 K": [547, 350, 169, 59], "900 K": [608, 411, 222, 86]}, "seebeck_coefficient_with_scattering_by_density_of_states_microvolt_per_K": {"300 K": [386, 198, 57, -2], "600 K": [482, 286, 110, 5], "900 K": [537, 340, 153, 17]}, "seebeck_coefficient_by_axis_microvolt_per_K": {"a": {"300 K": [450, 259, 106, 43], "600 K": [561, 365, 187, 84], "900 K": [635, 438, 252, 121]}, "b": {"300 K": [445, 253, 96, 23], "600 K": [544, 348, 166, 57], "900 K": [605, 408, 219, 87]}, "c": {"300 K": [448, 256, 96, 26], "600 K": [544, 347, 165, 49], "900 K": [601, 404, 214, 71]}}, "conductivity_over_relaxation_time_1e18_per_ohm_m_s": {"300 K": [0.045, 0.44, 3.9, 24], "600 K": [0.039, 0.38, 3.6, 23], "900 K": [0.034, 0.33, 3.1, 22]}, "conductivity_over_relaxation_time_by_axis_1e18_per_ohm_m_s": {"a": {"300 K": [0.02, 0.2, 1.9, 16], "600 K": [0.019, 0.19, 1.8, 17], "900 K": [0.018, 0.18, 1.8, 16]}, "b": {"300 K": [0.028, 0.27, 2.4, 13], "600 K": [0.023, 0.23, 2.1, 13], "900 K": [0.02, 0.2, 1.9, 12]}, "c": {"300 K": [0.087, 0.85, 7.6, 42], "600 K": [0.074, 0.74, 6.7, 40], "900 K": [0.063, 0.62, 5.8, 37]}}, "fermi_level_below_the_valence_band_top_eV": {"300 K": [-0.07, 0.0, 0.1, 0.36], "600 K": [-0.2, -0.08, 0.07, 0.35], "900 K": [-0.36, -0.18, 0.02, 0.32]}, "conductivity_mass_in_electron_masses": {"300 K": [0.63, 0.64, 0.71, 1.2], "600 K": [0.73, 0.73, 0.79, 1.2], "900 K": [0.84, 0.84, 0.9, 1.3]}, "seebeck_mass_in_electron_masses": {"300 K": [0.7, 0.71, 0.76, 0.97], "600 K": [0.76, 0.76, 0.78, 0.99], "900 K": [0.81, 0.81, 0.84, 1.0]}, "highest_power_factor_over_relaxation_time_1e10_W_per_m_K2_s": {"300 K": 4.0, "600 K": 10, "900 K": 18}, "doping_at_that_power_factor_per_cm3": {"300 K": 5e+19, "600 K": 2e+20, "900 K": 3e+20}, "seebeck_coefficient_at_that_power_factor_microvolt_per_K": {"300 K": 134, "600 K": 141, "900 K": 141}, "gap_of_these_bands_eV": 2.38}, "structure": {"cell": {"a": 4.43, "b": 14.004, "c": 10.072}, "sites": [["La", "4c", 0, 0.243, 0.25], ["I", "4c", 0, 0.5789, 0.25], ["I", "8f", 0, 0.144, 0.5645]], "relaxed_in": "r²SCAN+rVV10", "starting_structure": "a calculated one from the Materials Project"}, "ground_state": {"method": "r²SCAN+rVV10", "program": "dft", "energy_above_hull_meV_per_atom": 0, "magnetic_order": "none"}, "notes_on_the_results": {"notes": ["The bands are r²SCAN's, corrected by a fit to HSE06's own levels at 48 k-points. Near the edges the fit misses a point that is left out of it by about 11 meV, on average.", "The bands have a gap of 2.38 eV, against a gap of 1.96 eV in r²SCAN with spin–orbit coupling. HSE06 places f bands only roughly, so these results would be unreliable if the narrow f bands of La lay near a band edge, which this calculation doesn't tell.", "Within 0.3 eV of their top, the valence bands have maxima at Γ (one valley).", "The sums count the calculated bands' states within 1.2 eV of the band edges, with BoltzTraP2's limit on the Fermi function's argument (fd._FD_XMAX) set to 60. For the second set, our script finds the mean squared velocity at each energy in bins of 0.005 meV, on up to eight randomly shifted k-meshes.", "BoltzTraP2 interpolated the bands from 363 k-points that symmetry leaves distinct, and misses further points near the edges by about 1 meV. The crystal's lattice planes lie up to 10.1 Å apart, so each k-point near a band edge was put on a line of 12 across the zone, at right angles to those planes. As a check, the sums were repeated with lines of half as many, and with a Fourier series that is smoother from one line to the next, each time with other random shifts. That changes the given tables of Seebeck coefficients and conductivities by 3% or less, with a coefficient's size taken as at least 86 μV/K and at most 500."]}, "run_times": {"this_property": ["r²SCAN single point, 2 runs (8 atoms): 7 s (45 k-points) and 14 s (144 k-points) on 4 vCPUs (AMD EPYC).", "r²SCAN single point with band energies, 2 runs (8 atoms, 45 k-points): 10 s (bands at 16 k-points) and 17 s (bands at 52 k-points) on 4 vCPUs (AMD EPYC).", "r²SCAN+SOC single point with band energies, 5 runs (8 atoms, 45 k-points): from 9 s (bands at 6 k-points) to 33 s (bands at 84 k-points) on 16 vCPUs (AMD EPYC), summing to 89 s.", "Gaussian-process model of a hybrid's correction to the bands, 4 runs: 1 to 2 s each on 4 vCPUs (AMD EPYC), summing to 7 s.", "HSE06+SOC single point with band energies, 3 runs (8 atoms, 12 k-points, light settings): from 91 s to 99 s (both of those: bands at 12 k-points) on 16 vCPUs (AMD EPYC), summing to 4.8 min.", "r²SCAN+SOC single point with band energies, 3 runs (8 atoms, 45 k-points): from 69 s (bands at 81 k-points) to 96 s (bands at 80 k-points) on 16 vCPUs (Intel Xeon), summing to 4.2 min.", "BoltzTraP2, band interpolation and Boltzmann transport, 3 runs (8 atoms, 8 bands): from 9 s (363 irreducible k-points) to 11 s (250 irreducible k-points) on 4 vCPUs (AMD EPYC), summing to 30 s.", "BoltzTraP2, band interpolation and search for valleys (8 atoms, 8 bands, 127 irreducible k-points): 3 s on 4 vCPUs (AMD EPYC).", "Together these used 2.9 vCPU-hours."]}}